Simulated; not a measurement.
{"formula": "FeP4", "space_group": "P2_1/c", "property": "relaxed structure and ground state", "method": {"name": "r²SCAN+D3", "program": "dft", "in_general": "The crystal is relaxed with density functional theory in a plane-wave PAW code, using r²SCAN+D3, with spin. That is r²SCAN, a meta-GGA functional, with the D3(BJ) correction for dispersion forces. DFT starts from a learned potential's guess (PET-MAD or PET-OMat) where that lies near the starting structure, and from the starting structure too where the guess goes far. A few collinear magnetic orders are tried wherever a moment survives, and the relaxation keeps the starting symmetry unless such an order lowers it. All this is at 0 K, for perfectly ordered crystals, without zero-point energy, spin–orbit coupling or a Hubbard U. D3 adds an attraction between pairs of atoms, whose strength goes by their elements and their numbers of neighbours. It is used with Becke–Johnson damping and without its three-body term. D4 has one, but its pair terms differ too, since they depend on charges and have other fitted numbers. In the binding between layers, chains or molecules, that difference outweighed the triples in about half of 38 crystals that we compared. For some elements the pairs' strength can change abruptly with the number of neighbours, which put steps of up to 75 meV per atom in the energies of their measured crystals as we scaled the cells. Such steps turned up with Cr, Mn, Fe, Co, Ni, Ge, Mo, Tc, Ru, Pd, In, Sn, W, Re, Tl and Pb, though seldom with some of them.", "caveats": ["r²SCAN puts the magnetic metals Cr, Fe and Co too low in energy beside many of their compounds, so one that has been made can seem unstable, most of all where that element is among its competing phases. In our tests, the formation energies of CoSb, Co₂P, Zr₂Co, HfCo₂, FeGe, FeSi and Cr₃Si lay about 0.1 to 0.2 eV per atom above measured ones, but those of Pt's alloys with Cr or Fe (CrPt₃, FePt, FePt₃ and Fe₃Pt) lay about as far below."]}, "notes": ["r²SCAN puts the magnetic metals Cr, Fe and Co too low in energy beside many of their compounds, so one that has been made can seem unstable, most of all where that element is among its competing phases. In our tests, the formation energies of CoSb, Co₂P, Zr₂Co, HfCo₂, FeGe, FeSi and Cr₃Si lay about 0.1 to 0.2 eV per atom above measured ones, but those of Pt's alloys with Cr or Fe (CrPt₃, FePt, FePt₃ and Fe₃Pt) lay about as far below.", "The dispersion term of r²SCAN+D3 can change abruptly with an atom's number of neighbours. As we scaled measured crystals' cells, this put steps of up to 43 meV per atom in the energies of some with Fe. We didn't check this crystal or its elements' references for such a step. One could make its cell and energy wrong."], "values": {"volume_Å3_per_atom": 14.15, "density_g_per_cm3": 4.22, "formation_energy_eV_per_atom": -0.394, "band_gap_eV": 1.25, "least_direct_gap_eV": 1.28, "magnetic_order": "none"}, "structure": {"cell": {"a": 4.59, "b": 13.57, "c": 6.957, "beta": 101.56}, "sites": [["Fe", "2a", 0, 0, 0], ["Fe", "4e", 0.1425, 0.1697, 0.3811], ["P", "4e", 0.0715, 0.7248, 0.8648], ["P", "4e", 0.1955, 0.5536, 0.2504], ["P", "4e", 0.263, 0.6127, 0.6955], ["P", "4e", 0.3455, 0.1072, 0.1462], ["P", "4e", 0.3684, 0.0561, 0.5703], ["P", "4e", 0.4931, 0.2195, 0.9679]], "relaxed_in": "r²SCAN+D3", "starting_structure": "a calculated one from the Materials Project", "before_relaxation": {"space_group": "P2_1/c", "cell": {"a": 4.608, "b": 13.618, "c": 6.985, "beta": 101.53}, "sites": [["Fe", "2a", 0, 0, 0], ["Fe", "4e", 0.1422, 0.1695, 0.3813], ["P", "4e", 0.0733, 0.7249, 0.8643], ["P", "4e", 0.1967, 0.5535, 0.2505], ["P", "4e", 0.264, 0.613, 0.6954], ["P", "4e", 0.3458, 0.1073, 0.1465], ["P", "4e", 0.3687, 0.0559, 0.5707], ["P", "4e", 0.4926, 0.2193, 0.9687]]}}, "notes_on_the_results": {"notes": ["Relaxed FeP₄: space group P2_1/c, 30 atoms in the primitive cell, 14.15 Å³ per atom, 4.22 g/cm³", "Neighbours: Fe1 and Fe2 have 6 P at 2.15 to 2.31 Å [FeP₆ octahedron, angles 78 to 102°]. P1, P2 and P4 have 2 P at 2.16 to 2.23 Å and 2 Fe at 2.21 to 2.31 Å. P3, P5 and P6 have 3 P at 2.16 to 2.28 Å and 1 Fe at 2.15 to 2.23 Å. The shortest Fe–Fe distance is 3.47 Å.", "Formation energy: −0.394 eV per atom, from ferromagnetic bcc Fe (space group Im-3m) and black P (space group Cmce; measured enthalpies usually start from red P or else from white P, which lies higher).", "Magnetism: no moments survive from a start with parallel spins.", "Band gap (r²SCAN+D3): 1.25 eV, indirect, from a point near k = (0.18, 0, −0.4) to a point near k = (0.22, 0, −0.28). At their nearest, the two edges' k-points lie 0.14 Å⁻¹ apart. The least direct gap is 1.28 eV, at a point near k = (0.22, 0, −0.33). Here k is in the reciprocal axes of the conventional cell."]}, "run_times": {"this_calculation": ["The learned potential PET-OMat, first guess at the structure, which DFT may not use (30 atoms): 12 s on 4 vCPUs (AMD EPYC).", "r²SCAN+D3 single point, 2 runs (30 atoms): 8 s (20 k-points, spin-polarised) and 29 s (96 k-points) on 16 vCPUs (AMD EPYC).", "r²SCAN+D3 relaxation (30 atoms, 20 k-points, 6 steps): 8 s on 16 vCPUs (AMD EPYC).", "r²SCAN+D3 single point with band energies, 3 runs (30 atoms, 20 k-points): from 11 s (bands at 50 k-points) to 26 s (bands at 85 k-points) on 16 vCPUs, summing to 56 s.", "s-dftd3, D3 dispersion energies at several volumes (30 atoms): 1 s on 4 vCPUs (AMD EPYC).", "Together these used 28 vCPU-minutes."]}}